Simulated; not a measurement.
{"series": "CNH2* → NH2* + C* on Rh(111)", "what_changes": "the layer that covers the face", "about": "These values are gathered from the members' own records, and the series may have further members that aren't given here. A pair of members is compared in the methods that have both. The methods disagree on it if two put it in opposite orders, each by more than any stated margin, and it's otherwise too close to tell if one is within that margin. Signs are counted likewise. A percentage is null where the mean size is within the margin. Agreement between methods doesn't show that they're right.", "quantities": [{"quantity": "the top above the reactants, in eV", "methods_and_checks": ["Plane-wave PAW DFT. rev-vdW-DF2 made the structures and vibrations, from starts that learned potentials proposed, and r²SCAN+rVV10, optB88-vdW and RPBE are single points on those structures. optB88-vdW is close kin to rev-vdW-DF2, so their agreement shows little. RPBE has no dispersion, so it binds large fragments too weakly, to the slab and to each other. A star marks what is adsorbed. Energies are electronic, with no zero-point energy unless they say so. PET-MAD ran with D3 dispersion. A covered cell keeps its whole layer, and no barrier to getting through that is counted. Against 15 barriers of small molecules on Ru, Rh, Ir and NiAl, derived from measurements (three are those of functionals that match molecular beams, one of them RPBE), the mean absolute error was 0.41 eV (46% of the mean size) in rev-vdW-DF2, 0.50 (55%) in r²SCAN+rVV10, 0.35 (39%) in optB88-vdW and 0.16 (18%) in RPBE. On average rev-vdW-DF2 put the 7 from the gas 0.56 eV (77%) too low, the 5 splittings on the surface 0.29 eV (31%) too low and the 3 recombinations 0.28 eV (22%) too high. In rev-vdW-DF2, 29 differences between them of over 0.2 eV (0.87 on average) were 58% off, and 86% had the right sign. So rev-vdW-DF2 missed our pass mark (0.2 eV and 25%, with differences under 50% off and 85% right in sign). RPBE met it. Trends between faces are barely tested. No measured case had a halogen, a precursor or a large ligand, or was on Mo or a silicide. That check is of clean faces. Among spectators only two values were checked, water's binding among O on Ru and CO's barrier to burning among O on Rh (with 0.44 of a layer, against the measured 0.5), and the mean absolute error was 0.18 eV (20% of the mean size) in rev-vdW-DF2, 0.33 (37%) in r²SCAN+rVV10, 0.18 (21%) in optB88-vdW and 0.27 (30%) in RPBE. These are too few for a pass."], "members": [{"member": "none", "rev-vdW-DF2": 1.79, "r²SCAN+rVV10": 1.77, "optB88-vdW": 1.8, "RPBE": 1.88}, {"member": "C*, 4 in the cell, or 4.0 a nm²", "note": "Its own record lists doubts. ", "rev-vdW-DF2": 2.0, "r²SCAN+rVV10": 2.02, "optB88-vdW": 1.96, "RPBE": 2.1}], "agreement": {"margin": 0.05, "all methods but RPBE": {"on_each_member's_sign": {"agree": 2, "disagree": 0}, "on_each_pair's_order": {"agree": 1, "disagree": 0}}, "all methods": {"on_each_member's_sign": {"agree": 2, "disagree": 0}, "on_each_pair's_order": {"agree": 1, "disagree": 0}}, "r²SCAN+rVV10 against rev-vdW-DF2": {"on_each_member's_sign": {"agree": 2, "disagree": 0}, "on_each_pair's_order": {"agree": 1, "disagree": 0}, "mean_difference": 0.0, "mean_absolute_difference_as_percent_of_the_mean_size": 1.1, "mean_absolute_difference_in_changes_between_members_as_percent_of_their_mean_size": 19.0}, "optB88-vdW against rev-vdW-DF2": {"on_each_member's_sign": {"agree": 2, "disagree": 0}, "on_each_pair's_order": {"agree": 1, "disagree": 0}, "mean_difference": -0.015, "mean_absolute_difference_as_percent_of_the_mean_size": 1.3, "mean_absolute_difference_in_changes_between_members_as_percent_of_their_mean_size": 23.8}, "RPBE against rev-vdW-DF2": {"on_each_member's_sign": {"agree": 2, "disagree": 0}, "on_each_pair's_order": {"agree": 1, "disagree": 0}, "mean_difference": 0.095, "mean_absolute_difference_as_percent_of_the_mean_size": 5.0, "mean_absolute_difference_in_changes_between_members_as_percent_of_their_mean_size": 4.8}}}]}